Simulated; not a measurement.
{"formula": "Ba8Ti3Nb4O24", "space_group": "P3m1", "property": "spin–orbit splittings at the band edges", "method": {"name": "r²SCAN with spin–orbit coupling", "program": "dft", "known_error": "In our tests on 11 semiconductors with no atom heavier than tellurium, r²SCAN's split-off energies were typically 5% under the measured ones (in Carrier and Wei, arXiv:cond-mat/0403409), while its gaps are usually too narrow, and its spin splittings have had only one test against measurement (Sakano et al., arXiv:1205.3005)."}, "notes": ["The bands, and so the gap, were made self-consistent with spin–orbit coupling, with no atom moved.", "The remaining notes are on the crystal's structure and ground state.", "The gap in r²SCAN is typically 20 to 30% too narrow, by our tests."], "values": {"r²SCAN_gap_without_the_coupling_eV": 2.5, "r²SCAN_gap_with_the_coupling_eV": 2.5, "valence_top_at": "Γ", "conduction_bottom_at": "Γ", "valence_spin_splitting_meV": 0, "valence_spin_splitting_coefficient_α_eV_Å": "under 0.05", "conduction_spin_splitting_meV": 0, "conduction_spin_splitting_coefficient_α_eV_Å": "under 0.05"}, "structure": {"cell": {"a": 5.78, "c": 19.007}, "sites": [["Ba", "1a", 0, 0, 0], ["Ba", "1a", 0, 0, 0.2274], ["Ba", "1a", 0, 0, 0.5985], ["Ba", "1b", "1/3", "2/3", 0.0988], ["Ba", "1b", "1/3", "2/3", 0.4857], ["Ba", "1b", "1/3", "2/3", 0.7122], ["Ba", "1c", "2/3", "1/3", 0.3537], ["Ba", "1c", "2/3", "1/3", 0.8611], ["Ti", "1a", 0, 0, 0.4162], ["Ti", "1c", "2/3", "1/3", 0.531], ["Ti", "1c", "2/3", "1/3", 0.6717], ["Nb", "1a", 0, 0, 0.79], ["Nb", "1b", "1/3", "2/3", 0.2929], ["Nb", "1b", "1/3", "2/3", 0.9177], ["Nb", "1c", "2/3", "1/3", 0.1583], ["O", "3d", 0.1661, 0.8339, 0.3559], ["O", "3d", 0.1647, 0.8353, 0.841], ["O", "3d", 0.4918, 0.5082, 0.9666], ["O", "3d", 0.4964, 0.5036, 0.2356], ["O", "3d", 0.5188, 0.4812, 0.5985], ["O", "3d", 0.831, 0.169, 0.1146], ["O", "3d", 0.8336, 0.1664, 0.7221], ["O", "3d", 0.8356, 0.1644, 0.4744]], "relaxed_in": "r²SCAN", "starting_structure": "a calculated one from the Materials Project"}, "ground_state": {"method": "r²SCAN", "program": "dft", "energy_above_hull_meV_per_atom": 20, "magnetic_order": "none"}, "notes_on_the_results": {"notes": ["Without the coupling, the conduction edge at Γ has three levels within 153 meV. With it, the second pair of levels there lies 143 meV higher than the first, and the third 171 meV higher. The closest fit to one threefold level has a split-off energy of 46 meV. That doesn't count as a value, since unrelated levels can fit so small an energy by chance.", "Without the coupling, the valence edge isn't a threefold level that lies clear of the other bands, so it gets no split-off energy.", "Spins at the valence edge: the band's two branches lie within 1 meV of each other. Near Γ they have no splitting that is linear in k, or one with a coefficient under 0.05 eV Å.", "Spins at the conduction edge: the band's two branches lie within 1 meV of each other. Near Γ they have no splitting that is linear in k, or one with a coefficient under 0.05 eV Å. The fit gives about 0.008, which is too small to be resolved here."]}, "run_times": {"this_property": ["r²SCAN+SOC single point with band energies (39 atoms, 36 k-points, with a search for the band edges over many further k-points): 2.3 min on 16 vCPUs (AMD EPYC)."]}}